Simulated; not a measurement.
{"formula": "SbO2", "space_group": "Pna2_1", "property": "band gap under pressure", "method": {"name": "r²SCAN, from cells of slightly less and more volume with the shape and atoms relaxed, at 0 K", "program": "dft", "known_error": "In our tests of r²SCAN on nine mostly stiff crystals without moments, the gap's dE/d ln V was on average 1.0 eV from the measured one and its dE/dP 7 meV per GPa, though a soft crystal's error per GPa can be many times that."}, "notes": ["The slopes leave out spin–orbit coupling, which can change them.", "The remaining notes are on the crystal's structure and ground state.", "The gap in r²SCAN is typically 20 to 30% too narrow, by our tests."], "values": {"gap_slope_with_pressure_meV_per_GPa": 40.7, "gap_slope_with_log_volume_eV": -4.33, "least_direct_gap_slope_with_log_volume_eV": -4.53, "hydrostatic_bulk_modulus_GPa": 107}, "measured": ["Measured: bulk modulus 143 GPa (α)."], "structure": {"cell": {"a": 5.458, "b": 4.839, "c": 11.852}, "sites": [["Sb", "4a", 0.0228, 0.0378, 0], ["Sb", "4a", 0.1303, 0.5011, 0.2485], ["O", "4a", 0.0772, 0.8011, 0.8051], ["O", "4a", 0.1502, 0.6658, 0.4064], ["O", "4a", 0.1537, 0.2976, 0.6925], ["O", "4a", 0.1811, 0.34, 0.0942]], "relaxed_in": "r²SCAN", "starting_structure": "a measured one from the Crystallography Open Database"}, "ground_state": {"method": "r²SCAN", "program": "dft", "energy_above_hull_meV_per_atom": 0, "band_gap_eV": 2.62, "band_gap_with_spin_orbit_eV": 2.62, "magnetic_order": "none"}, "notes_on_the_results": {"notes": ["With 2% less and more volume (steps of 0.02 in ln V), and the shape and atoms relaxed, the pressure changes by +2.22 and −2.04 GPa, which is a bulk modulus of 107 GPa. Each 1% of volume changes a by 0.33%, b by 0.36% and c by 0.31%.", "The r²SCAN gap changes by +83 meV when squeezed and by −91 meV when stretched, so dE/d ln V is −4.33 eV and dE/dP is 40.7 meV per GPa.", "The least direct gap changes by +87 meV when squeezed and by −94 meV when stretched, so its dE/d ln V is −4.53 eV and its dE/dP is 42.5 meV per GPa."]}, "run_times": {"this_property": ["r²SCAN relaxation in a fixed cell, 6 runs (24 atoms, 120 k-points): from 32 s to 44 s (both of those: 4 steps) on 16 vCPUs (AMD EPYC), summing to 3.9 min.", "r²SCAN single point with band energies, 3 runs (24 atoms, bands at 35 k-points): from 12 s to 18 s (both of those: 32 k-points) on 16 vCPUs (AMD EPYC), summing to 42 s.", "Together these used 73 vCPU-minutes."]}}